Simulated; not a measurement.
{"formula": "PbScInCl6", "space_group": "P312", "property": "band gap", "method": {"name": "HSE06, without phonons or spin–orbit coupling, but for the values that name the coupling", "program": "dft", "known_error": "In our tests on ten halides of Tl or Pb, HSE06 without spin–orbit coupling missed the measured gap by 0.3 eV on average, either way."}, "notes": ["HSE06's band edges were sought on its k-mesh, at points where the ground state's bands lie at or near their edges, and where its own levels pointed to a narrower gap. So a place that symmetry doesn't fix is usually taken from those bands, and is only rough.", "The change that spin–orbit coupling makes to the gap is from HSE06 made self-consistent with it.", "In our tests on five halides of Tl or Pb, HSE06's gap with the coupling was 0.4 to 1.0 eV narrower than the measured one.", "Coordinates of k are in the reciprocal axes of the conventional cell."], "values": {"band_gap_eV": 3.82, "gap_type": "indirect", "valence_top_at": "A", "conduction_bottom_at": "near k = (0.39, −0.17, 0.43)", "least_direct_gap_eV": 3.89, "least_direct_gap_at": "near k = (0, 0, 0.43)", "band_gap_with_spin_orbit_eV": 3.5, "least_direct_gap_with_spin_orbit_eV": 3.63}, "structure": {"cell": {"a": 7.094, "c": 6.312}, "sites": [["Pb", "1a", 0, 0, 0], ["Sc", "1c", "1/3", "2/3", 0], ["In", "1f", "2/3", "1/3", 0.5], ["Cl", "6l", 0.0554, 0.3734, 0.2315]], "relaxed_in": "r²SCAN+rVV10", "starting_structure": "a calculated one from the Alexandria database"}, "ground_state": {"method": "r²SCAN+rVV10", "program": "dft", "energy_above_hull_meV_per_atom": 45, "band_gap_eV": 2.94, "band_gap_with_spin_orbit_eV": 2.84, "magnetic_order": "none"}, "run_times": {"this_property": ["HSE06 single point with band energies, 2 runs (9 atoms): 29 s (3×3×3 k-mesh, bands at 3 k-points) and 46 s (4×4×4 k-mesh, bands at 5 k-points) on 16 vCPUs (Intel Xeon).", "HSE06+SOC single point with band energies (9 atoms, 3×3×3 k-mesh, bands at 3 k-points): 2.9 min on 16 vCPUs (Intel Xeon).", "Together these used 67 vCPU-minutes."]}}